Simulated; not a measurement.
{"formula": "CrUO4", "space_group": "Pbcn", "property": "lattice thermal conductivity", "of": {"temperature_K": 300}, "method": {"name": "the phonons' Boltzmann equation with three-phonon, four-phonon and isotope scattering but none by spins, and wave-like tunnelling between branches, on forces from r²SCAN+U", "program": "The DFT code, phono3py 4.13 and FourPhonon 1.3, with our own scripts for the force constants", "known_error": "In our test of r²SCAN near 300 K on 44 crystals that are bonded in three dimensions, it lay typically 13% above single crystals' measured values and 50% above polycrystals', and one in ten was off by a factor of 2. None of those was a metal or a magnet, or held hydrogen."}, "notes": ["The conductivity is a mean over directions, for the perfect lattice as it is at 0 K, whether or not that survives to this temperature.", "The forces are those of the ferromagnetic state that was calculated, at 0 K. Heat that the spins carry is left out, and so is their scattering of phonons. That scattering would lower the lattice's part, above all where the spins are disordered. In our test at 300 K, MnF₂, MnO and MnTe, and NiO and Fe₂O₃ with a U, came out at 0.7 to 1.4 times their measured conductivities, but Cr₂O₃ at 3.4 times.", "The strongest bonds set the cubic forces' share, which says little of a loosely held atom.", "The carriers' medians are weighted by the heat that each mode carries, and that of the free path needn't be the product of the other two. These medians follow whichever modes still carry the heat, so more scattering can raise them.", "Branches are counted from the lowest at each wavevector.", "The phonons' mesh has 243 wavevectors, and a listed mode's share of the heat is that of all its equivalent wavevectors together. The modes nearest Γ also stand for the longer waves that the mesh misses, so their shares, and those of the lowest frequencies, depend on the mesh.", "Tunnelling between branches is in the conductivity, and is left out of the shares of the heat and of the medians.", "The crystal is taken as perfectly ordered, and any mixing of its elements on one kind of site, as in a solid solution, would usually lower the conductivity, and greatly if their masses differ widely.", "The heat capacity and the diffusivity too are the vibrations' alone.", "Wavevectors q are in the reciprocal axes of the conventional cell.", "The vibrations are calculated without spin–orbit coupling, which can shift them with such heavy atoms.", "The remaining notes are on the crystal's structure and ground state.", "The ground state's moments on uranium are the spins alone, without the orbital moments that spin–orbit coupling brings. The real moments on uranium, and their order, may be quite different, or they may vanish.", "In our tests on oxides, the gap in r²SCAN with a U missed measured ones by 0.5 eV on average, and was about as often too wide as too narrow.", "With spin–orbit coupling a gap in r²SCAN+U is usually too narrow, so it needn't be nearer the real one than the gap without.", "r²SCAN+U can choose the wrong magnetic order, or give one to a crystal that really has none."], "structure": {"cell": {"a": 4.874, "b": 11.837, "c": 5.095}, "sites": [["Cr", "4c", 0, 0.0633, 0.25], ["U", "4c", 0, 0.3328, 0.25], ["O", "8d", 0.2207, 0.1886, 0.0955], ["O", "8d", 0.2747, 0.4483, 0.0705]], "relaxed_in": "r²SCAN+U (U = 1 eV on Cr and 1 eV on uranium)", "starting_structure": "a measured one from the Crystallography Open Database"}, "values": {"conductivity_W_per_m_K": 11, "conductivity_by_axis_W_per_m_K": {"a": 13, "b": 7.3, "c": 12}, "isotopically_pure_conductivity_W_per_m_K": 11, "conductivity_in_100_nm_grains_W_per_m_K": 6.3, "conductivity_by_axis_within_one_100_nm_grain_W_per_m_K": {"a": 7.9, "b": 3.9, "c": 7.2}, "frequency_below_which_heat_is_carried_in_100_nm_grains_cm-1": {"50%": 82, "90%": 238}, "percent_of_heat_by_the_lowest_three_branches_in_100_nm_grains": 46, "lattice_thermal_diffusivity_mm2_per_s": 4.1, "isochoric_heat_capacity_MJ_per_m3_K": 2.63, "heat_carriers": {"median_free_path_nm": 67, "median_speed_km_per_s": 2.5, "median_lifetime_ps": 23, "percent_of_heat_capacity_that_carries_half_the_heat": 1.0}, "frequency_below_which_heat_is_carried_cm-1": {"50%": 65, "90%": 174}, "percent_of_heat_by_frequency_cm-1": {"0 to 50": 36, "50 to 100": 41, "100 to 150": 12, "150 to 200": 4, "200 to 250": 3, "250 to 300": 2, "over 300": 3}, "percent_of_heat_by_branch": {"1": 26, "2": 20, "3": 14, "4": 9, "5": 9, "6": 3, "7 to 72": 20}, "modes_that_carry_the_most_heat": [{"branch": 3, "at": "q = (1/9, 0, 0)", "equivalent_wavevectors": 2, "frequency_cm-1": 42, "speed_km_per_s": 5.4, "lifetime_ps": 57, "percent_of_heat": 3.1}, {"branch": 4, "at": "q = (0, 1/3, 0)", "equivalent_wavevectors": 2, "frequency_cm-1": 57, "speed_km_per_s": 5.8, "lifetime_ps": 33, "percent_of_heat": 2.8}, {"branch": 3, "at": "q = (0, 0, 1/9)", "equivalent_wavevectors": 2, "frequency_cm-1": 41, "speed_km_per_s": 5.3, "lifetime_ps": 52, "percent_of_heat": 2.6}, {"branch": 3, "at": "q = (1/9, 0, 1/9)", "equivalent_wavevectors": 4, "frequency_cm-1": 64, "speed_km_per_s": 5.6, "lifetime_ps": 24, "percent_of_heat": 2.4}, {"branch": 1, "at": "q = (1/9, 0, 1/9)", "equivalent_wavevectors": 4, "frequency_cm-1": 27, "speed_km_per_s": 2.5, "lifetime_ps": 120, "percent_of_heat": 2.3}, {"branch": 5, "at": "q = (1/9, 1/3, 1/9)", "equivalent_wavevectors": 8, "frequency_cm-1": 82, "speed_km_per_s": 4.2, "lifetime_ps": 19, "percent_of_heat": 2.2}, {"branch": 1, "at": "q = (0, 0, 1/9)", "equivalent_wavevectors": 2, "frequency_cm-1": 21, "speed_km_per_s": 2.9, "lifetime_ps": 150, "percent_of_heat": 2.1}, {"branch": 1, "at": "q = (1/9, 1/3, 0)", "equivalent_wavevectors": 4, "frequency_cm-1": 32, "speed_km_per_s": 2.6, "lifetime_ps": 82, "percent_of_heat": 2.1}], "heat_capacity_weighted_anharmonic_linewidth_percent_of_frequency": 0.93, "cubic_forces_at_classical_thermal_displacements_percent_of_harmonic": 14, "four_phonon_percent_of_heat_carrying_phonons_scattering": 2, "tunnelling_percent_of_conductivity": 2}, "ground_state": {"method": "r²SCAN+U", "program": "dft", "energy_above_hull_meV_per_atom": 0, "magnetic_order": "ferromagnetic"}, "notes_on_the_results": {"notes": ["The force constants were fitted to the forces in 58 randomly displaced supercells, with Born charges found by perturbation theory with PBEsol+U, on the crystal as relaxed in that, with a U of 2.8 eV on Cr and 4 eV on uranium.", "The conductivity would be 3% higher without four-phonon scattering, and 1% higher in the relaxation-time approximation.", "Our own correction for the longest sound waves, which phono3py's mesh samples poorly, gives 14% of the conductivity.", "The grains' walls are taken to scatter every phonon. The conductivity in grains includes 0.27 W/(m K) of tunnelling, which was calculated again with the walls' scattering added to the modes' widths. The values by axis within one grain include tunnelling.", "By the fitted force constants, the lowest optical mode at Γ is 71 cm⁻¹, moving the atoms mostly along c, with 91% of its kinetic energy on U; and the lowest mode of the waves that double the cell, at q = (0, 1/2, 0), is 35 cm⁻¹, with 74% of its kinetic energy on U, 15% on O and 11% on Cr. Under 40 cm⁻¹ the fit can be off by tens of cm⁻¹, and can hide a weak instability. A mode can be low because its atoms are heavy, so these shares needn't show which atom is held most loosely.", "A separate calculation of its harmonic spectrum, by frozen waves, found no imaginary mode at its own wavevectors."]}, "run_times": {"this_property": ["Drawing of randomly displaced supercells: 3 s on 4 vCPUs (AMD EPYC).", "r²SCAN+U single point, 62 runs (spin-polarised): from 3.4 min (72 atoms, 12 k-points) to 43 min (120 atoms, 12 k-points) on 16 vCPUs (AMD EPYC), summing to 12 h.", "PBEsol+U single point, 4 runs (24 atoms, spin-polarised): from 16 s (18 k-points, light settings) to 59 s (32 k-points) on 4 vCPUs (AMD EPYC), summing to 2.2 min.", "PBEsol+U single point (24 atoms, 144 k-points, spin-polarised): 38 s on 16 vCPUs (AMD EPYC).", "PBEsol+U search for the lowest filling of the orbitals, 2 runs (24 atoms, 8 k-points, spin-polarised, light settings): 12 to 23 s each on 4 vCPUs (AMD EPYC).", "PBEsol+U relaxation (24 atoms, 32 k-points, spin-polarised, 6 steps): 65 s on 16 vCPUs (AMD EPYC).", "PBEsol+U single point with band energies, 3 runs (24 atoms, 144 k-points, spin-polarised): from 38 s (bands at 51 k-points) to 63 s (bands at 69 k-points) on 16 vCPUs (AMD EPYC), summing to 2.5 min.", "PBEsol+U DFPT permittivity and Born charges with their ground state (24 atoms, 60 k-points, 240-point k-mesh for the field's response in a reduced basis, spin-polarised): 6.7 min on 16 vCPUs (AMD EPYC).", "phono3py and FourPhonon, phonon Boltzmann transport with three-phonon scattering and randomly sampled four-phonon processes, after a fit of force constants to given forces (24 atoms, 243 three-phonon q-points): 5.5 min on 16 vCPUs (AMD EPYC).", "Together these used 198 vCPU-hours."]}}